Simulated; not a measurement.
{"formula": "Ca4TcN5", "space_group": "I4", "property": "effective masses", "method": {"name": "r²SCAN without spin–orbit coupling or phonons, as the bare bands' conductivity masses, averaged over each edge's carriers at 300 K", "program": "The DFT code and BoltzTraP2 26.3.1", "known_error": "We have no test on bands as narrow as its holes', whose masses depend strongly on the functional, and whose real carriers often hop as small polarons, while in our tests the electrons' masses of 12 semiconductors were 8% off HSE06's."}, "notes": ["A carrier's mass is the harmonic mean over directions.", "The distance to the next band is the least at one k-point, among the states within 0.1 eV of the edge.", "Coordinates of k are in the reciprocal axes of the conventional cell.", "The remaining notes are on the crystal's structure and ground state.", "The gap in r²SCAN is typically 20 to 30% too narrow, by our tests."], "caution": "Some of these results are doubtful; see the notes after them.", "values": {"electron_mass_mₑ": 2.7, "electron_masses_by_direction_mₑ": {"in the ab plane": 2.1, "along c": 6.6}, "electron_density_of_states_mass_mₑ": 11, "effective_density_of_conduction_states_at_300_K_per_cm3": 9.3e+20, "conduction_bottom_at": "near k = (0.62, 0, 0.38)", "distance_to_the_next_conduction_band_eV": 0.56, "hole_mass_mₑ": 4.3, "hole_masses_by_direction_mₑ": {"in the ab plane": 4.7, "along c": 3.7}, "hole_density_of_states_mass_mₑ": 9.2, "effective_density_of_valence_states_at_300_K_per_cm3": 7e+20, "valence_top_at": "near k = (0, 0, 0.07)", "distance_to_the_next_valence_band_eV": 0.0}, "structure": {"cell": {"a": 7.4, "c": 5.04}, "sites": [["Ca", "8c", 0.1062, 0.3015, 0], ["Tc", "2a", 0, 0, 0.435], ["N", "2a", 0, 0, 0.0847], ["N", "8c", 0.0825, 0.2546, 0.5065]], "relaxed_in": "r²SCAN", "starting_structure": "a calculated one from the Alexandria database"}, "ground_state": {"method": "r²SCAN", "program": "dft", "energy_above_hull_meV_per_atom": 1, "magnetic_order": "none"}, "notes_on_the_results": {"notes": ["The conduction band comes within 0.02 eV of its bottom at the zone-boundary point k = (0.5, 0, 0.5) too.", "HSE06 puts the conduction bottom near k = (0.67, 0, 0.33), so the electrons' masses may differ from these."]}, "run_times": {"this_property": ["r²SCAN single point with band energies, 3 runs (10 atoms, 81 k-points): from 10 s (bands at 2 k-points) to 18 s (bands at 56 k-points) on 4 vCPUs (Intel Xeon), summing to 41 s.", "r²SCAN single point with band energies, 4 runs (10 atoms, 81 k-points): from 17 s (bands at 269 k-points) to 21 s (bands at 320 k-points) on 16 vCPUs (Intel Xeon), summing to 74 s.", "BoltzTraP2, band interpolation and Boltzmann transport (10 atoms, 5 bands, 590 irreducible k-points): 33 s on 4 vCPUs (AMD EPYC).", "Together these used 25 vCPU-minutes."]}}